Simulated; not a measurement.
{"formula": "NiIr3Sb8", "space_group": "P2/m", "property": "Bader charges", "method": {"name": "r²SCAN, with Bader's analysis of the density", "program": "our DFT code", "known_error": "In our tests on over 100 crystals, our DFT code's and VASP's mean charges of an element differed by 0.01 e in the median, and by about 0.3 e at most, in perchlorates, where our DFT code's match a calculation with all the electrons."}, "notes": ["Sites are numbered by element in the order of the structure's list, and are given only where an element's atoms differ by 0.05 e or more.", "A Bader charge is not an oxidation state: in a salt it's usually smaller, and in an alloy it also counts how the atoms share the space.", "Our own script averages the atoms' charges, and gives any maximum of the density on a bond between two like atoms of a non-metal or metalloid to those atoms.", "Electrons between the atoms, as in an electride, count as an atom's unless the density has a maximum there.", "The values leave out spin–orbit coupling."], "values": {"mean_charges_e": {"Ni": -0.28, "Ir": -0.89, "Sb": 0.37}, "charges_of_unlike_sites_e": {"Sb1": 0.33, "Sb2": 0.46, "Sb3": 0.24, "Sb4": 0.44}, "mean_basin_volumes_Å3": {"Ni": 14.3, "Ir": 22.1, "Sb": 23.5}}, "structure": {"cell": {"a": 5.412, "b": 3.806, "c": 13.036, "beta": 89.94}, "sites": [["Ni", "1a", 0, 0, 0], ["Ir", "1c", 0, 0, 0.5], ["Ir", "2n", 0.4985, 0.5, 0.7535], ["Sb", "2m", 0.2025, 0, 0.1776], ["Sb", "2m", 0.2057, 0, 0.6826], ["Sb", "2n", 0.2859, 0.5, 0.9345], ["Sb", "2n", 0.2963, 0.5, 0.4304]], "relaxed_in": "r²SCAN", "starting_structure": "a calculated one, made by putting other elements into a structure from the Materials Project or the Crystallography Open Database and relaxing it with the learned potential PET-OMat"}, "ground_state": {"method": "r²SCAN", "program": "our DFT code", "energy_above_hull_meV_per_atom": 49, "magnetic_order": "none"}, "run_times": {"this_property": ["Our DFT code, r²SCAN single point with Bader charges (12 atoms, 320 k-points): 23 s on 16 vCPUs (AMD EPYC)."]}}